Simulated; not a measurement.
{"material": "amorphous SiO₂/largely crystalline HfO₂ with an oxide layer of 50% Dy and 50% Ta", "family": "dipole layers between amorphous silica and largely crystalline hafnia", "design": {"dopant": "Ta", "codopant": "Dy", "share": 50}, "added_cations_1e14_per_cm2": {"Dy": 3.63, "Ta": 3.63}, "method": "Learned potentials made this structure. NEP89 quenched the two films, and PET-MAD relaxed them, and then, with every mass set to 25 u, melted the middle of the stack at 5000 K, held it at 3200 K for 4.5 ps, cooled it to 1400 K in 9 ps and then to 100 K, and relaxed it. r²SCAN in our DFT code at 500 eV (PAW, Γ point, dipole correction) then relaxed it for up to 12 steps, towards 0.12 eV/Å. Atoms tagged 0 stayed where the potentials put them, and those tagged 2 moved as one body. The undoped stacks' and crystalline oxides' values were calculated beforehand in our DFT code, with the same PAW files. A threshold shift is the vacuum step of a blank, which is the same stack with a layer of HfO₂, less this stack's. The learned potential is poor for open 4f shells, so it melted Y in place of Dy, and only the DFT relaxation tells the two apart. There Dy is trivalent, with its 4f electrons held in the core, so their levels are left out of the gap.", "check_against_measurements": "This method missed its check: for six elements, differences between mean shifts were 0.32 V off, where 0.25 was allowed and predicting no change gives 0.44. That supports a large change's direction, and not its size. The other quantities are unchecked. Measured with Dy alone, in other stacks: about −0.25 V from a 1 nm cap, of which an unknown share reached the interface (Van Elshocht et al., Journal of Vacuum Science and Technology B 27, 209, 2009).", "limits": "There is no silicon channel, gate metal or fixed charge, and the layer was put at the interface by hand. The potentials have no explicit long-range electrostatics. PET-MAD's energies favour large dipoles more than r²SCAN's do, so it probably exaggerates differences between layers. The slab's free faces can set its gap. The melt's height is fixed by an assumed volume for each oxide, which the added thickness mostly repeats.", "note": "This is one small glass. Its step scatters from glass to glass by 0.6 to 1.2 V, depending on the layer, so only the mean of many is a prediction. A state's shares are as our DFT code divides it among the atoms, and another division would give other shares.", "caution": "Some of these results are doubtful; see the notes after them.", "zero_of_the_shifts": "The blank only adds HfO₂ to HfO₂, which should shift nothing, yet its vacuum step lies 0.26 ± 0.05 V from that of the stack with no layer, for an unknown cause. So the zero of these shifts is unsure by about that much, and those from the blank were mostly more negative than the measured ones. This layer's mean shift is negative from the blank and positive from the stack with no layer, so the calculation doesn't show which way it moves a threshold.", "threshold_shift_of_all_cells_V": {"mean": -0.116, "standard_error": 0.074, "cells": 128, "mean_from_the_stack_with_no_layer": 0.149}, "r2SCAN": {"vacuum_step_hafnia_less_silica_eV": -2.074, "slab_gap_eV": 3.917, "highest_filled_state_shares": {"O": 0.96, "Si": 0.03, "Hf": 0.0, "Dy": 0.01, "Ta": 0.0}, "lowest_empty_state_shares": {"O": 0.37, "Si": 0.01, "Hf": 0.11, "Dy": 0.04, "Ta": 0.47}, "threshold_shift_V": 0.43, "largest_force_left_eV_per_angstrom": 0.073, "dopants": {"Dy": {"effective_coordination_number": 5.9, "oxygen_bond_angstrom": 2.304, "share_of_its_oxygens_on_Si": 0.1, "share_of_its_oxygens_on_Hf": 0.71}, "Ta": {"effective_coordination_number": 4.24, "oxygen_bond_angstrom": 1.894, "share_of_its_oxygens_on_Si": 0.28, "share_of_its_oxygens_on_Hf": 0.5}}, "Si_O_Si_bridges": 44, "oxygens_on_one_Si": 8, "O_O_bonds": 0}, "structure_from_the_learned_potentials": {"cell_angstrom": [10.5, 10.5, 29.0], "elements": "O Si Si O O Si Si O O Si O O Si O O O O O Si O O O O O O O O O Si O O Si O O O Si Si O O O Si O O O Si O O Si O O Si Si Si O Si O O O O Si O O Si Si Si O Si Si O O O O O O Hf O Hf Hf O O O O Hf Hf O Hf O O O O O O Hf Hf O O Hf Hf O O Hf O O Hf Hf O O O O Hf Hf O O Hf O O Hf O O O O O Hf O O Hf O Hf O Hf O O O O Hf O O O Hf O O O O Hf O Dy Dy Ta O O O Dy O O O Dy O O Ta O O O O Ta O Ta O O", "tags": "011101000001011010001111010101010000000011110111101000111001010111011001112211222121221112221211221122122221111211211122121212111222221211221121111111111111111111111111", "positions_angstrom": [[0.079, 10.281, 7.447], [0.407, 7.676, 14.297], [8.244, 5.101, 9.753], [1.063, 3.631, 9.649], [1.404, 2.57, 7.243], [6.781, 3.524, 8.834], [5.028, 10.358, 6.811], [2.867, 2.865, 5.133], [10.083, 4.404, 7.466], [9.795, 4.608, 5.855], [2.537, 8.238, 8.215], [8.337, 3.474, 9.366], [1.362, 2.436, 5.621], [8.843, 5.211, 11.215], [4.823, 0.867, 10.947], [9.0, 10.304, 5.287], [10.455, 7.624, 10.28], [5.268, 10.115, 8.39], [1.043, 3.939, 8.043], [8.203, 4.44, 5.504], [8.861, 9.017, 8.805], [5.429, 6.996, 10.906], [1.024, 1.611, 11.498], [1.478, 9.78, 10.149], [4.459, 1.349, 6.507], [3.902, 9.17, 10.283], [0.972, 0.906, 5.231], [6.403, 9.423, 10.749], [0.024, 10.211, 5.809], [3.782, 5.257, 12.011], [4.045, 9.175, 6.278], [4.794, 2.462, 11.031], [6.815, 3.069, 7.287], [0.403, 8.743, 5.288], [2.076, 5.134, 7.648], [9.358, 0.05, 8.499], [3.682, 5.298, 7.87], [0.218, 3.483, 5.094], [10.279, 6.094, 5.405], [7.656, 1.917, 5.168], [6.534, 8.014, 11.54], [10.054, 7.434, 12.954], [1.298, 6.272, 14.297], [3.239, 2.898, 10.94], [0.621, 7.326, 6.028], [3.975, 5.356, 9.436], [5.447, 2.976, 12.448], [5.144, 10.1, 10.018], [8.752, 6.309, 8.802], [2.228, 7.192, 5.817], [9.634, 8.193, 11.564], [4.264, 2.882, 5.979], [7.805, 0.562, 6.033], [8.265, 0.832, 7.578], [0.398, 0.259, 10.865], [5.636, 2.791, 9.687], [6.648, 5.106, 9.261], [6.435, 10.212, 6.028], [4.238, 3.925, 7.236], [3.992, 6.263, 10.76], [4.31, 6.599, 7.116], [2.622, 7.185, 10.684], [3.308, 7.849, 6.826], [1.642, 3.09, 11.088], [2.515, 8.576, 9.803], [9.834, 0.84, 9.784], [7.058, 3.302, 5.716], [9.679, 7.599, 8.829], [6.356, 7.908, 13.128], [5.545, 3.432, 5.099], [0.199, 7.421, 7.612], [8.2, 2.808, 13.257], [9.465, 7.157, 20.145], [3.984, 6.329, 14.375], [4.076, 3.705, 22.38], [0.194, 3.708, 23.854], [8.274, 7.178, 18.019], [5.611, 9.2, 19.79], [5.492, 5.46, 21.897], [2.962, 5.455, 22.092], [2.636, 0.204, 23.902], [10.323, 4.242, 15.263], [6.74, 1.954, 23.48], [0.196, 5.296, 19.784], [8.213, 5.456, 22.092], [6.741, 8.954, 23.48], [4.154, 0.222, 20.202], [1.268, 4.133, 12.32], [9.517, 3.584, 20.273], [7.885, 7.204, 23.904], [5.445, 3.708, 23.852], [5.489, 1.958, 21.895], [5.922, 6.721, 14.638], [1.491, 8.953, 23.482], [7.089, 8.237, 19.046], [8.863, 2.012, 18.037], [1.49, 5.454, 23.483], [4.077, 7.206, 22.381], [7.143, 6.496, 16.359], [4.207, 3.85, 20.301], [1.49, 1.954, 23.48], [0.195, 0.208, 23.854], [5.407, 4.399, 15.414], [9.328, 3.705, 22.38], [9.327, 7.207, 22.38], [0.194, 7.21, 23.856], [0.24, 1.959, 21.897], [7.157, 5.171, 13.713], [9.426, 0.437, 20.289], [0.292, 9.736, 16.501], [5.647, 5.253, 19.869], [2.963, 8.954, 22.092], [2.92, 3.711, 14.721], [6.584, 4.481, 17.025], [7.886, 0.204, 23.903], [4.357, 9.002, 18.235], [8.003, 1.397, 16.37], [1.389, 3.987, 19.025], [2.635, 7.202, 23.905], [2.962, 1.957, 22.091], [5.353, 8.594, 15.404], [8.212, 8.956, 22.092], [2.884, 10.462, 18.311], [2.636, 3.704, 23.906], [4.612, 7.139, 20.17], [9.326, 0.206, 22.379], [1.545, 10.337, 19.847], [5.007, 2.092, 19.637], [10.021, 7.26, 15.643], [4.076, 0.206, 22.379], [5.444, 0.209, 23.853], [0.242, 5.46, 21.898], [8.213, 1.956, 22.09], [5.444, 7.208, 23.856], [0.416, 8.666, 19.651], [0.241, 8.958, 21.896], [1.527, 6.948, 19.691], [6.57, 0.616, 19.691], [6.741, 5.454, 23.482], [5.491, 8.958, 21.897], [7.323, 5.494, 18.729], [6.677, 3.376, 20.017], [7.886, 3.704, 23.905], [8.094, 1.918, 19.845], [1.102, 0.768, 17.406], [0.728, 1.926, 19.494], [9.441, 4.557, 13.068], [2.767, 5.121, 13.611], [3.185, 1.984, 18.592], [5.557, 2.805, 17.709], [3.749, 0.494, 16.393], [3.49, 3.563, 16.963], [4.719, 5.316, 17.994], [9.676, 8.78, 17.971], [8.117, 7.78, 11.297], [3.24, 7.051, 18.291], [1.076, 9.047, 14.699], [6.234, 1.332, 14.835], [5.378, 10.39, 15.803], [1.755, 8.718, 17.752], [7.71, 3.33, 15.814], [9.886, 5.696, 17.86], [6.696, 0.012, 17.082], [0.406, 5.602, 16.259], [10.033, 9.756, 11.831], [6.6, 3.337, 13.958], [2.171, 5.508, 16.851], [9.319, 0.23, 15.633]]}, "structure_after_r2SCAN": {"cell_angstrom": [10.5, 10.5, 29.0], "elements": "O Si Si O O Si Si O O Si O O Si O O O O O Si O O O O O O O O O Si O O Si O O O Si Si O O O Si O O O Si O O Si O O Si Si Si O Si O O O O Si O O Si Si Si O Si Si O O O O O O Hf O Hf Hf O O O O Hf Hf O Hf O O O O O O Hf Hf O O Hf Hf O O Hf O O Hf Hf O O O O Hf Hf O O Hf O O Hf O O O O O Hf O O Hf O Hf O Hf O O O O Hf O O O Hf O O O O Hf O Dy Dy Ta O O O Dy O O O Dy O O Ta O O O O Ta O Ta O O", "tags": "011101000001011010001111010101010000000011110111101000111001010111011001112211222121221112221211221122122221111211211122121212111222221211221121111111111111111111111111", "positions_angstrom": [[0.079, 10.281, 7.447], [0.339, 7.564, 14.201], [8.247, 5.094, 9.692], [1.066, 3.614, 9.644], [1.404, 2.57, 7.243], [6.782, 3.505, 8.827], [5.028, 10.358, 6.811], [2.867, 2.865, 5.133], [10.083, 4.404, 7.466], [9.795, 4.608, 5.855], [2.537, 8.238, 8.215], [8.341, 3.458, 9.336], [1.362, 2.436, 5.621], [8.893, 5.213, 11.127], [4.822, 0.857, 10.962], [9.0, 10.304, 5.287], [10.437, 7.602, 10.231], [5.268, 10.115, 8.39], [1.043, 3.939, 8.043], [8.203, 4.44, 5.504], [8.844, 9.02, 8.787], [5.407, 6.984, 10.821], [1.05, 1.579, 11.479], [1.456, 9.758, 10.129], [4.459, 1.349, 6.507], [3.875, 9.183, 10.295], [0.972, 0.906, 5.231], [6.388, 9.418, 10.726], [0.024, 10.211, 5.809], [3.808, 5.284, 12.068], [4.045, 9.175, 6.278], [4.808, 2.451, 10.989], [6.815, 3.069, 7.287], [0.403, 8.743, 5.288], [2.076, 5.134, 7.648], [9.358, 0.05, 8.499], [3.682, 5.298, 7.87], [0.218, 3.483, 5.094], [10.279, 6.094, 5.405], [7.656, 1.917, 5.168], [6.507, 7.989, 11.472], [10.007, 7.35, 12.854], [1.137, 6.116, 14.224], [3.258, 2.896, 10.923], [0.621, 7.326, 6.028], [3.946, 5.32, 9.446], [5.514, 3.023, 12.346], [5.125, 10.098, 10.012], [8.702, 6.318, 8.734], [2.228, 7.192, 5.817], [9.6, 8.166, 11.503], [4.264, 2.882, 5.979], [7.805, 0.562, 6.033], [8.265, 0.832, 7.578], [0.392, 0.234, 10.86], [5.632, 2.736, 9.628], [6.638, 5.08, 9.26], [6.435, 10.212, 6.028], [4.238, 3.925, 7.236], [3.973, 6.238, 10.764], [4.31, 6.599, 7.116], [2.612, 7.173, 10.686], [3.308, 7.849, 6.826], [1.66, 3.062, 11.069], [2.506, 8.56, 9.802], [9.82, 0.83, 9.794], [7.058, 3.302, 5.716], [9.648, 7.595, 8.793], [6.307, 7.852, 13.05], [5.545, 3.432, 5.099], [0.199, 7.421, 7.612], [8.286, 2.796, 13.269], [9.153, 6.945, 20.018], [3.798, 6.439, 14.435], [3.755, 3.515, 22.247], [-0.127, 3.518, 23.722], [7.979, 7.048, 17.987], [5.294, 9.038, 19.681], [5.17, 5.27, 21.765], [2.641, 5.265, 21.959], [2.315, 0.014, 23.77], [10.157, 4.1, 15.228], [6.418, 1.764, 23.348], [-0.105, 5.124, 19.637], [7.892, 5.265, 21.96], [6.419, 8.763, 23.348], [3.843, 0.037, 20.083], [1.289, 4.093, 12.303], [9.243, 3.409, 20.134], [7.564, 7.013, 23.772], [5.124, 3.518, 23.72], [5.168, 1.768, 21.762], [5.816, 6.691, 14.554], [1.17, 8.762, 23.349], [6.827, 8.107, 19.046], [8.675, 1.786, 17.93], [1.169, 5.264, 23.35], [3.756, 7.015, 22.249], [6.906, 6.456, 16.308], [3.886, 3.681, 20.152], [1.169, 1.764, 23.348], [-0.126, 0.018, 23.721], [5.383, 4.546, 15.085], [9.006, 3.515, 22.248], [9.006, 7.016, 22.248], [-0.127, 7.019, 23.724], [-0.081, 1.769, 21.764], [7.278, 5.186, 13.611], [9.106, 0.22, 20.162], [0.033, 9.534, 16.358], [5.322, 5.086, 19.744], [2.642, 8.764, 21.96], [2.843, 3.721, 14.824], [6.183, 4.401, 16.889], [7.565, 0.014, 23.77], [4.082, 8.827, 18.119], [7.868, 1.294, 16.177], [1.077, 3.836, 18.725], [2.314, 7.012, 23.772], [2.641, 1.766, 21.959], [5.301, 8.603, 15.272], [7.891, 8.765, 21.96], [2.603, 10.288, 18.161], [2.315, 3.514, 23.773], [4.294, 6.961, 20.066], [9.005, 0.016, 22.247], [1.23, 10.17, 19.719], [4.694, 1.916, 19.498], [9.867, 7.209, 15.509], [3.754, 0.016, 22.247], [5.123, 0.019, 23.72], [-0.08, 5.269, 21.765], [7.891, 1.766, 21.958], [5.123, 7.018, 23.723], [0.106, 8.522, 19.539], [-0.08, 8.768, 21.764], [1.204, 6.782, 19.592], [6.247, 0.456, 19.534], [6.42, 5.264, 23.349], [5.17, 8.768, 21.765], [6.975, 5.334, 18.611], [6.368, 3.175, 19.852], [7.565, 3.514, 23.772], [7.795, 1.719, 19.696], [0.828, 0.59, 17.25], [0.389, 1.711, 19.296], [9.517, 4.545, 12.969], [2.749, 5.101, 13.661], [2.778, 1.793, 18.596], [5.085, 2.757, 17.575], [3.577, 0.381, 16.364], [2.941, 3.479, 17.144], [4.376, 5.208, 17.872], [9.385, 8.619, 17.857], [8.087, 7.761, 11.229], [2.933, 6.935, 18.212], [1.013, 8.923, 14.633], [6.139, 1.283, 14.693], [5.213, 10.39, 15.66], [1.461, 8.564, 17.66], [7.46, 3.266, 15.82], [9.562, 5.58, 17.76], [6.526, 0.014, 16.952], [0.126, 5.522, 16.189], [10.023, 9.718, 11.813], [6.656, 3.398, 13.852], [1.87, 5.509, 16.793], [9.11, 0.037, 15.447]]}, "notes_on_the_results": {"known_limit": "Where our DFT code holds a lanthanide's 4f shell in the core, it uses pslibrary's PAW files with an added f projector. That projector was set by agreement with VASP, so a repeat in VASP isn't wholly independent. "}, "run_times": ["melt and quench of 2 cells with the learned potential PET-MAD, 64 runs (168 atoms): 2,017 to 6,355 s each on 4 vCPUs (AMD EPYC, Intel Xeon).", "r²SCAN relaxation in our DFT code, 128 runs (168 atoms): 111 to 1,017 s each on 16 vCPUs (AMD EPYC, Intel Xeon).", "HSE06 single point in our DFT code, 4 runs (168 atoms): 610 to 1,222 s each on 16 vCPUs (AMD EPYC, Intel Xeon)."]}